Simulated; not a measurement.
{"formula": "MoPd5Au4", "space_group": "P4/mmm", "property": "plasma frequency and Fermi velocity", "method": {"name": "r²SCAN", "program": "The DFT code and BoltzTraP2 26.3.1", "known_error": "In our tests on 28 metals, its plasma frequencies missed the measured ones by 13% in the median and were mostly too high, most of all in the magnets Fe and FeSn, at 1.7 and 2.6 times the measured."}, "notes": ["BoltzTraP2 interpolated the bands from 338 irreducible k-points. The sums over the Fermi surface are at 300 K, without spin–orbit coupling. The plasma frequency is Drude's, unscreened. All electrons are taken to have one mean free path λ, which isn't calculated. Correlations that make electrons heavier are left out."], "values": {"plasma_frequency_eV": 5.63, "rms_fermi_velocity_1e5_m_per_s": 6.11, "resistivity_times_mean_free_path_1e-16_ohm_m2": 10.2, "lowest_plasma_frequency_eV": 4.01, "highest_plasma_frequency_eV": 6.29, "resistivity_times_mean_free_path_along_best_axis_1e-16_ohm_m2": 8.04, "resistivity_times_mean_free_path_along_worst_axis_1e-16_ohm_m2": 22.2}, "structure": {"cell": {"a": 2.81, "c": 20.149}, "sites": [["Mo", "1a", 0, 0, 0], ["Pd", "1d", 0.5, 0.5, 0.5], ["Pd", "2h", 0.5, 0.5, 0.0929], ["Pd", "2h", 0.5, 0.5, 0.2981], ["Au", "2g", 0, 0, 0.1975], ["Au", "2g", 0, 0, 0.3991]], "relaxed_in": "r²SCAN", "starting_structure": "a calculated one from the Alexandria database"}, "ground_state": {"method": "r²SCAN", "program": "dft", "energy_above_hull_meV_per_atom": 11, "magnetic_order": "none"}, "notes_on_the_results": {"notes": ["The plasma frequency is 6.29 eV in the ab plane and 4.01 along c, with a root mean square of 5.63. On their own k-mesh, these sums have 0.52 states per eV and atom at the Fermi level.", "The resistivity times λ is 8.04 × 10⁻¹⁶ Ω m² in the ab plane and 22.2 along c, with a harmonic mean of 10.2."]}, "run_times": {"this_property": ["r²SCAN single point with band energies (10 atoms, 288 k-points, bands at 77 k-points): 26 s on 4 vCPUs (AMD EPYC).", "r²SCAN single point with band energies, 4 runs (10 atoms, 288 k-points): from 11 s (bands at 155 k-points) to 23 s (bands at 320 k-points) on 16 vCPUs (AMD EPYC), summing to 68 s.", "BoltzTraP2, band interpolation and Boltzmann transport, 3 runs (10 atoms, 16 bands): from 9 s (77 irreducible k-points) to 14 s (338 irreducible k-points) on 4 vCPUs (AMD EPYC), summing to 35 s.", "Together these used 22 vCPU-minutes."]}}